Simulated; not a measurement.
{"formula": "Tl2V5O13", "space_group": "I4mm", "property": "electric field gradients and quadrupole couplings", "method": {"name": "r²SCAN+U (U = 1 eV on V)", "program": "dft", "known_error": "In our tests on 74 crystals, none a known magnet or with a U, 83 quadrupole couplings lay typically 10% from the measured ones, but small ones can be far off, and in four salts with nearly degenerate d orbitals Fe's Mössbauer splittings were mostly 1.6 to 3 times too large."}, "notes": ["The gradients are for atoms at rest. Vzz is the tensor's principal value of largest size. A coupling is the size of eQVzz/h, for the isotope's tabulated quadrupole moment Q (Stone, IAEA, INDC(NDS)-0833, 2021). A site's number counts its element's sites in the structure's order.", "Spin–orbit coupling is left out, which can move the gradients at and beside Tl. In our tests it moved some heavy elements' by next to nothing, and Bi's in Bi₂Se₃ by over half.", "We haven't compared a gradient at Tl with measurement, so the known error doesn't cover it.", "The gradients are those of the magnetic state, whose order, uneven filling of the orbitals or slight distortion can give a site a gradient or an asymmetry that the structure's symmetry forbids. Where it makes a site's atoms differ, the largest is given. An NQR line leaves out the hyperfine field of that order, which would split it.", "The remaining notes are on the crystal's structure and ground state.", "r²SCAN+U can choose the wrong magnetic order, or give one to a crystal that really has none.", "A U can give moments to a compound with one d electron that really has none, as it does the metal SrVO₃, and VO₂, whose ions really pair."], "caution": "Some of these results are doubtful; see the notes after them.", "structure": {"cell": {"a": 7.782, "c": 10.732}, "sites": [["Tl", "4b", 0, 0.5, 0], ["V", "2a", 0, 0, 0.0905], ["V", "8c", 0.2222, 0.2222, 0.7508], ["O", "2a", 0, 0, 0.9411], ["O", "8c", 0.1685, 0.1685, 0.1397], ["O", "8c", 0.2158, 0.2158, 0.3863], ["O", "8d", 0.2719, 0, 0.7271]], "relaxed_in": "r²SCAN+U (U = 1 eV on V)", "starting_structure": "a calculated one from the Open Quantum Materials Database"}, "values": {"sites": {"Tl": {"Vzz_1e21_V_per_m2": -2.92, "asymmetry": 0.46}, "V1": {"Vzz_1e21_V_per_m2": 7.26, "asymmetry": 0.0, "Vzz_axis": "along c (towards a neighbouring O)", "isotope": "51V", "quadrupole_coupling_size_MHz": 9.12, "highest_NQR_line_MHz": 1.96}, "V2": {"Vzz_1e21_V_per_m2": -3.75, "asymmetry": 0.25, "Vzz_axis": "at 16° to its shortest bond (to O)", "isotope": "51V", "quadrupole_coupling_size_MHz": 4.72, "highest_NQR_line_MHz": 1.0}, "O1": {"Vzz_1e21_V_per_m2": -0.106, "asymmetry": 0.03, "isotope": "17O", "quadrupole_coupling_size_MHz": 0.066, "highest_NQR_line_MHz": 0.02}, "O2": {"Vzz_1e21_V_per_m2": -3.26, "asymmetry": 0.91, "isotope": "17O", "quadrupole_coupling_size_MHz": 2.02, "highest_NQR_line_MHz": 0.541}, "O3": {"Vzz_1e21_V_per_m2": 1.83, "asymmetry": 0.92, "isotope": "17O", "quadrupole_coupling_size_MHz": 1.13, "highest_NQR_line_MHz": 0.303}, "O4": {"Vzz_1e21_V_per_m2": 4.24, "asymmetry": 0.83, "isotope": "17O", "quadrupole_coupling_size_MHz": 2.62, "highest_NQR_line_MHz": 0.714}}}, "ground_state": {"method": "r²SCAN+U", "program": "dft", "energy_above_hull_meV_per_atom": 9, "magnetic_order": "antiferromagnetic"}, "notes_on_the_results": {"notes": ["By Löwdin's projections, V1's d orbitals hold 3.25 electrons, and dxy + dx²−y² − (dxz + dyz)/2 − dz² is +0.20, with z along the axis of Vzz; V2's d orbitals hold 3.25 electrons, and dxy + dx²−y² − (dxz + dyz)/2 − dz² is −0.24, with z along the axis of Vzz. These counts move charge from anions to cations, so they compare only between sites with like neighbours, and to about 0.03 electron. A positive imbalance makes Vzz more positive, but uneven p orbitals, which aren't counted, often outweigh it.", "Where the asymmetry is near 1, Vzz's sign and axis say little.", "The remaining notes are on the crystal's structure and ground state.", "The electrons with a U may settle in several states, and this is the lowest that a search found in this cell."]}, "run_times": {"this_property": ["r²SCAN+U single point with electric field gradients (40 atoms, 72 k-points, spin-polarised): 3.3 min on 16 vCPUs (Intel Xeon).", "r²SCAN+U single point (40 atoms, 72 k-points, spin-polarised): 3.6 min on 16 vCPUs (Intel Xeon).", "Together these used 1.9 vCPU-hours."]}}